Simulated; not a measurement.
{"material": "amorphous SiO₂/largely crystalline HfO₂ with an oxide layer of 50% Ca and 50% Sc", "family": "dipole layers between amorphous silica and largely crystalline hafnia", "design": {"dopant": "Sc", "codopant": "Ca", "share": 50}, "added_cations_1e14_per_cm2": {"Ca": 3.63, "Sc": 3.63}, "method": "Learned potentials made this structure. NEP89 quenched the two films, and PET-MAD relaxed them, and then, with every mass set to 25 u, melted the middle of the stack at 5000 K, held it at 3200 K for 4.5 ps, cooled it to 1400 K in 9 ps and then to 100 K, and relaxed it. r²SCAN at 500 eV (PAW, Γ point, dipole correction) then relaxed it for up to 12 steps, towards 0.12 eV/Å. Atoms tagged 0 stayed where the potentials put them, and those tagged 2 moved as one body. The undoped stacks' and crystalline oxides' values were calculated beforehand in the DFT code, with the same PAW files. A threshold shift is the vacuum step of a blank, which is the same stack with a layer of HfO₂, less this stack's.", "check_against_measurements": "This method missed its check: for six elements, differences between mean shifts were 0.32 V off, where 0.25 was allowed and predicting no change gives 0.44. That supports a large change's direction, and not its size. The other quantities are unchecked. No measured shift was compared for Ca. Measured with Sc alone, in other stacks: −0.05 V for a whole film of its oxide, with fixed charge taken out (Adachi et al., ECS Transactions 11(4), 157, 2007).", "limits": "There is no silicon channel, gate metal or fixed charge, and the layer was put at the interface by hand. The potentials have no explicit long-range electrostatics. PET-MAD's energies favour large dipoles more than r²SCAN's do, so it probably exaggerates differences between layers. The slab's free faces can set its gap. The melt's height is fixed by an assumed volume for each oxide, which the added thickness mostly repeats.", "note": "This is one small glass. Its step scatters from glass to glass by 0.6 to 1.2 V, depending on the layer, so only the mean of many is a prediction. A state's shares are as the DFT code divides it among the atoms, and another division would give other shares.", "zero_of_the_shifts": "The blank only adds HfO₂ to HfO₂, which should shift nothing, yet its vacuum step lies 0.26 ± 0.05 V from that of the stack with no layer, for an unknown cause. So the zero of these shifts is unsure by about that much, and those from the blank were mostly more negative than the measured ones.", "threshold_shift_of_all_cells_V": {"mean": -0.496, "standard_error": 0.076, "cells": 128, "mean_from_the_stack_with_no_layer": -0.231}, "r2SCAN": {"vacuum_step_hafnia_less_silica_eV": -1.905, "slab_gap_eV": 2.994, "highest_filled_state_shares": {"O": 0.94, "Si": 0.01, "Hf": 0.01, "Ca": 0.02, "Sc": 0.02}, "lowest_empty_state_shares": {"O": 0.39, "Si": 0.0, "Hf": 0.61, "Ca": 0.0, "Sc": 0.0}, "threshold_shift_V": 0.288, "largest_force_left_eV_per_angstrom": 0.387, "dopants": {"Ca": {"effective_coordination_number": 5.03, "oxygen_bond_angstrom": 2.378, "share_of_its_oxygens_on_Si": 0.39, "share_of_its_oxygens_on_Hf": 0.72}, "Sc": {"effective_coordination_number": 4.58, "oxygen_bond_angstrom": 2.042, "share_of_its_oxygens_on_Si": 0.69, "share_of_its_oxygens_on_Hf": 0.25}}, "Si_O_Si_bridges": 43, "oxygens_on_one_Si": 11, "O_O_bonds": 0}, "structure_from_the_learned_potentials": {"cell_angstrom": [10.5, 10.5, 29.0], "elements": "O O O O Si O Si O O O O O Si O O Si Si Si O Si Si O O O Si O Si O O Si O O O Si O O O O O Si Si O O Si O O O O O Si Si O O O O O O Si Si O Si O O O Si Si O O Si O O Si O O Hf Hf O O O O O O O O O Hf Hf O Hf O Hf Hf Hf Hf O O Hf O Hf O O O O O O O O Hf Hf O Hf Hf Hf O O O Hf O O O O O O Hf O Hf O O O O O O Hf Hf O O O Hf O O O O Hf Hf Ca Sc Ca O O Sc O O Sc O Ca O O O O O Ca Sc", "tags": "101100001101111010111001000011101101111100010001011101000000111001010010112112121122211212111222212212111212222211222221211211111212212111122212111111111111111111", "positions_angstrom": [[5.38, 10.033, 11.832], [8.443, 6.073, 7.997], [6.866, 7.218, 11.488], [6.962, 1.635, 11.246], [9.724, 2.888, 8.479], [2.887, 0.908, 8.183], [4.263, 3.494, 7.151], [10.034, 6.24, 5.988], [0.62, 9.224, 10.385], [2.478, 1.783, 13.445], [4.219, 4.968, 6.484], [9.575, 6.316, 10.672], [3.684, 1.745, 9.323], [6.123, 4.971, 12.649], [0.872, 6.408, 12.58], [7.697, 0.242, 6.008], [2.391, 1.013, 12.019], [8.454, 5.959, 6.364], [9.016, 0.132, 11.682], [1.909, 5.218, 12.066], [6.432, 5.691, 11.201], [3.634, 6.554, 8.346], [2.22, 6.694, 6.182], [0.807, 0.915, 11.682], [1.938, 1.7, 7.097], [7.77, 4.581, 5.774], [6.352, 8.117, 6.268], [4.83, 7.526, 6.124], [7.536, 4.905, 10.251], [5.984, 0.503, 10.675], [8.996, 2.69, 12.439], [3.028, 2.708, 6.395], [8.899, 8.744, 9.075], [8.877, 5.464, 9.487], [8.655, 2.882, 7.291], [9.16, 1.981, 9.733], [5.084, 5.693, 10.31], [2.503, 5.798, 10.645], [3.139, 1.803, 10.823], [8.627, 1.69, 11.241], [7.491, 9.409, 8.651], [9.236, 10.458, 5.565], [0.541, 7.594, 8.082], [0.056, 9.814, 11.895], [6.641, 9.567, 5.536], [3.904, 3.24, 8.743], [10.012, 4.357, 9.113], [6.927, 9.824, 10.073], [6.643, 8.289, 7.851], [3.759, 6.537, 9.968], [8.209, 6.694, 14.951], [2.971, 10.003, 12.178], [7.672, 0.173, 7.643], [9.479, 8.358, 12.105], [0.144, 10.117, 7.85], [0.609, 8.67, 5.681], [5.844, 3.1, 6.98], [0.024, 8.908, 8.93], [0.727, 7.261, 6.482], [7.322, 1.73, 5.456], [9.857, 6.783, 12.215], [1.136, 3.841, 11.933], [3.92, 8.052, 10.616], [1.306, 0.767, 5.925], [0.179, 10.134, 6.219], [4.136, 8.911, 11.98], [0.671, 2.4, 7.898], [8.855, 6.267, 13.446], [3.73, 6.478, 6.748], [7.495, 7.1, 5.722], [5.1, 0.977, 9.453], [7.357, 3.101, 6.363], [5.324, 5.428, 19.687], [0.084, 5.404, 19.758], [7.409, 7.125, 23.116], [0.674, 0.13, 19.394], [10.152, 8.815, 19.905], [8.557, 1.876, 23.543], [7.225, 9.726, 13.782], [8.883, 3.627, 21.73], [7.308, 1.677, 19.042], [10.434, 3.704, 17.696], [3.307, 5.372, 23.541], [0.91, 3.623, 21.538], [0.87, 8.875, 23.496], [3.712, 2.072, 17.956], [8.858, 8.78, 17.648], [8.558, 8.874, 23.544], [6.373, 3.47, 19.405], [6.158, 3.628, 21.531], [3.702, 8.727, 17.978], [8.432, 0.409, 14.877], [0.978, 3.469, 19.326], [7.41, 3.626, 23.117], [3.313, 8.879, 23.54], [6.117, 8.877, 23.485], [4.749, 8.878, 22.01], [2.762, 4.022, 18.494], [10.001, 8.876, 22.021], [3.312, 1.876, 23.54], [10.277, 1.101, 14.819], [3.629, 3.626, 21.723], [7.763, 10.184, 16.62], [8.575, 5.341, 15.823], [3.101, 2.058, 16.145], [3.633, 7.126, 21.73], [10.184, 1.906, 19.906], [4.748, 1.878, 22.01], [7.412, 0.124, 23.117], [0.868, 1.877, 23.498], [10.0, 1.877, 22.023], [2.162, 3.624, 23.12], [6.098, 0.176, 19.418], [4.654, 0.167, 17.999], [8.882, 7.129, 21.725], [6.112, 5.377, 23.488], [2.162, 7.126, 23.121], [6.159, 7.124, 21.529], [0.911, 7.129, 21.537], [7.384, 9.154, 19.098], [3.632, 0.128, 21.724], [5.194, 3.542, 17.783], [7.988, 6.883, 18.358], [2.167, 0.125, 23.122], [2.07, 9.164, 19.076], [6.345, 7.293, 19.38], [10.136, 10.393, 17.743], [2.032, 1.6, 18.968], [4.895, 1.931, 19.93], [0.865, 5.38, 23.489], [7.965, 4.232, 18.605], [8.555, 5.378, 23.54], [4.746, 5.375, 22.012], [9.297, 5.405, 17.714], [6.116, 1.879, 23.484], [4.943, 8.81, 19.881], [4.037, 5.19, 15.725], [4.117, 5.37, 17.719], [3.462, 9.082, 16.115], [8.885, 0.126, 21.731], [0.911, 0.125, 21.541], [6.16, 0.125, 21.531], [1.023, 7.292, 19.362], [9.996, 5.379, 22.016], [7.799, 3.905, 13.94], [4.806, 6.032, 13.885], [5.7, 8.882, 15.252], [5.212, 7.273, 17.687], [0.68, 9.532, 13.334], [0.394, 2.559, 13.324], [8.776, 7.993, 15.711], [0.956, 3.767, 14.741], [7.546, 8.949, 12.021], [10.431, 7.208, 17.724], [1.796, 10.462, 14.993], [3.152, 5.084, 13.157], [6.583, 6.778, 14.788], [7.72, 2.148, 15.275], [2.764, 6.787, 18.418], [4.463, 7.996, 13.271], [8.855, 2.016, 17.462], [2.785, 3.563, 14.766]]}, "structure_after_r2SCAN": {"cell_angstrom": [10.5, 10.5, 29.0], "elements": "O O O O Si O Si O O O O O Si O O Si Si Si O Si Si O O O Si O Si O O Si O O O Si O O O O O Si Si O O Si O O O O O Si Si O O O O O O Si Si O Si O O O Si Si O O Si O O Si O O Hf Hf O O O O O O O O O Hf Hf O Hf O Hf Hf Hf Hf O O Hf O Hf O O O O O O O O Hf Hf O Hf Hf Hf O O O Hf O O O O O O Hf O Hf O O O O O O Hf Hf O O O Hf O O O O Hf Hf Ca Sc Ca O O Sc O O Sc O Ca O O O O O Ca Sc", "tags": "101100001101111010111001000011101101111100010001011101000000111001010010112112121122211212111222212212111212222211222221211211111212212111122212111111111111111111", "positions_angstrom": [[5.235, 10.157, 11.788], [8.443, 6.073, 7.997], [6.878, 7.135, 11.409], [6.951, 1.658, 11.218], [9.724, 2.888, 8.479], [2.887, 0.908, 8.183], [4.263, 3.494, 7.151], [10.034, 6.24, 5.988], [0.639, 9.236, 10.379], [2.449, 1.835, 13.324], [4.219, 4.968, 6.484], [9.632, 6.369, 10.55], [3.725, 1.733, 9.287], [6.151, 4.848, 12.509], [0.974, 6.491, 12.498], [7.697, 0.242, 6.008], [2.36, 0.979, 11.963], [8.454, 5.959, 6.364], [8.967, 0.128, 11.545], [1.961, 5.265, 11.963], [6.454, 5.616, 11.102], [3.634, 6.554, 8.346], [2.22, 6.694, 6.182], [0.802, 0.908, 11.565], [1.938, 1.7, 7.097], [7.77, 4.581, 5.774], [6.352, 8.117, 6.268], [4.83, 7.526, 6.124], [7.571, 4.851, 10.184], [5.961, 0.536, 10.64], [9.064, 2.67, 12.367], [3.028, 2.708, 6.395], [8.893, 8.769, 9.128], [8.896, 5.462, 9.447], [8.655, 2.882, 7.291], [9.138, 1.965, 9.683], [5.078, 5.687, 10.265], [2.482, 5.858, 10.537], [3.216, 1.684, 10.799], [8.611, 1.708, 11.181], [7.491, 9.409, 8.651], [9.236, 10.458, 5.565], [0.541, 7.594, 8.082], [-0.014, 9.892, 11.841], [6.641, 9.567, 5.536], [3.904, 3.24, 8.743], [10.012, 4.357, 9.113], [6.854, 9.802, 10.059], [6.643, 8.289, 7.851], [3.775, 6.572, 9.94], [8.322, 6.522, 14.699], [2.81, 9.919, 12.269], [7.672, 0.173, 7.643], [9.582, 8.354, 12.05], [0.144, 10.117, 7.85], [0.609, 8.67, 5.681], [5.844, 3.1, 6.98], [0.024, 8.908, 8.93], [0.727, 7.261, 6.482], [7.322, 1.73, 5.456], [9.954, 6.774, 12.086], [1.145, 3.918, 11.812], [3.921, 8.097, 10.574], [1.306, 0.767, 5.925], [0.179, 10.134, 6.219], [4.087, 8.953, 11.945], [0.671, 2.4, 7.898], [8.932, 6.142, 13.2], [3.73, 6.478, 6.748], [7.495, 7.1, 5.722], [5.171, 1.02, 9.353], [7.357, 3.101, 6.363], [5.86, 5.324, 19.226], [0.628, 5.282, 19.324], [7.957, 7.022, 22.623], [1.288, 0.011, 18.907], [10.641, 8.716, 19.375], [9.104, 1.772, 23.05], [7.401, 9.552, 13.615], [9.431, 3.524, 21.238], [7.869, 1.578, 18.586], [10.987, 3.637, 17.251], [3.854, 5.269, 23.048], [1.457, 3.52, 21.045], [1.418, 8.772, 23.003], [4.294, 1.958, 17.484], [9.471, 8.636, 17.277], [9.106, 8.77, 23.051], [6.939, 3.357, 18.919], [6.705, 3.524, 21.038], [4.159, 8.618, 17.656], [8.821, 0.282, 14.48], [1.521, 3.36, 18.858], [7.957, 3.522, 22.624], [3.86, 8.776, 23.047], [6.664, 8.774, 22.992], [5.296, 8.774, 21.517], [3.33, 3.898, 18.104], [10.548, 8.773, 21.528], [3.859, 1.773, 23.046], [10.413, 1.507, 14.922], [4.176, 3.522, 21.23], [8.538, 10.155, 16.324], [8.663, 5.113, 15.506], [3.488, 2.0, 15.765], [4.18, 7.023, 21.238], [10.74, 1.763, 19.391], [5.296, 1.774, 21.517], [7.96, 0.021, 22.624], [1.415, 1.774, 23.005], [10.548, 1.774, 21.53], [2.71, 3.521, 22.627], [6.673, 0.073, 18.916], [5.258, 0.042, 17.464], [9.429, 7.026, 21.232], [6.659, 5.273, 22.995], [2.71, 7.022, 22.628], [6.706, 7.021, 21.036], [1.458, 7.025, 21.044], [7.928, 9.029, 18.644], [4.179, 0.025, 21.23], [5.756, 3.452, 17.293], [8.59, 6.744, 18.052], [2.714, 0.022, 22.629], [2.651, 8.993, 18.898], [6.888, 7.201, 18.908], [11.004, 10.123, 17.149], [2.623, 1.471, 18.512], [5.444, 1.809, 19.437], [1.412, 5.277, 22.996], [8.545, 4.128, 18.207], [9.102, 5.275, 23.047], [5.293, 5.272, 21.519], [9.792, 5.288, 17.195], [6.664, 1.775, 22.991], [5.495, 8.743, 19.425], [4.376, 5.083, 15.401], [4.635, 5.271, 17.363], [3.629, 9.099, 15.898], [9.432, 0.022, 21.238], [1.458, 0.022, 21.048], [6.707, 0.022, 21.038], [1.522, 7.148, 18.905], [10.544, 5.276, 21.523], [7.632, 3.654, 13.832], [4.951, 6.049, 13.666], [5.838, 8.914, 14.989], [5.698, 7.211, 17.251], [0.189, 9.934, 13.479], [0.468, 2.74, 13.309], [9.048, 7.713, 15.485], [1.227, 3.989, 14.603], [7.622, 8.85, 11.861], [10.994, 7.038, 17.234], [1.858, 10.613, 15.051], [3.271, 5.118, 12.95], [6.721, 6.738, 14.564], [7.698, 1.783, 14.844], [3.271, 6.671, 18.017], [4.531, 8.029, 13.182], [9.479, 1.874, 16.995], [3.025, 3.608, 14.518]]}, "run_times": ["melt and quench of 2 cells with the learned potential PET-MAD, 64 runs (162 atoms): 2,606 to 8,072 s each on 4 vCPUs (AMD EPYC, Intel Xeon).", "r²SCAN relaxation, 128 runs (162 atoms): 84 to 991 s each on 16 vCPUs (AMD EPYC, Intel Xeon).", "HSE06 single point, 4 runs (162 atoms): 425 to 813 s each on 16 vCPUs (AMD EPYC, Intel Xeon)."]}